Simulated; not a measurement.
{"formula": "Sc2NiPt", "space_group": "Amm2", "property": "electric field gradients and quadrupole couplings", "method": {"name": "r²SCAN", "program": "our DFT code", "known_error": "These runs use's own PAW data, which differ from the ground state's."}, "notes": ["The gradients are for atoms at rest. Vzz is the tensor's principal value of largest size. A coupling is the size of eQVzz/h, for the isotope's tabulated quadrupole moment Q (Stone, IAEA, INDC(NDS)-0833, 2021). A site's number counts its element's sites in the structure's order.", "Spin–orbit coupling is left out, which can move the gradients at and beside Pt. In our tests it moved some heavy elements' by next to nothing, and Bi's in Bi₂Se₃ by over half.", "We haven't compared a gradient at Pt with measurement, so the known error doesn't cover it."], "caution": "Some of these results are doubtful; see the notes after them.", "structure": {"cell": {"a": 4.234, "b": 3.448, "c": 9.658}, "sites": [["Sc", "2a", 0, 0, 0], ["Sc", "2b", 0.5, 0, 0.2824], ["Ni", "2a", 0, 0, 0.7245], ["Pt", "2b", 0.5, 0, 0.5621]], "relaxed_in": "r²SCAN", "starting_structure": "a calculated one from the Alexandria database"}, "values": {"sites": {"Sc1": {"Vzz_1e21_V_per_m2": 1.63, "asymmetry": 0.05, "isotope": "45Sc", "quadrupole_coupling_size_MHz": 8.67, "highest_NQR_line_MHz": 1.86}, "Sc2": {"Vzz_1e21_V_per_m2": -1.25, "asymmetry": 0.86, "isotope": "45Sc", "quadrupole_coupling_size_MHz": 6.64, "highest_NQR_line_MHz": 1.31}, "Ni": {"Vzz_1e21_V_per_m2": -3.37, "asymmetry": 0.06, "isotope": "61Ni", "quadrupole_coupling_size_MHz": 13.2, "highest_NQR_line_MHz": 6.61}, "Pt": {"Vzz_1e21_V_per_m2": -22.5, "asymmetry": 0.35, "Vzz_axis": "along a"}}}, "ground_state": {"method": "r²SCAN", "program": "our DFT code", "energy_above_hull_meV_per_atom": 41, "magnetic_order": "none"}, "notes_on_the_results": {"notes": ["By Löwdin's projections in our DFT code, Pt's d orbitals hold 9.06 electrons, and dxy + dx²−y² − (dxz + dyz)/2 − dz² is +0.02, with z along the axis of Vzz. These counts move charge from anions to cations, so they compare only between sites with like neighbours, and to about 0.03 electron. A positive imbalance makes Vzz more positive, but uneven p orbitals, which aren't counted, often outweigh it.", "The gradient at Pt is what is left of large parts that cancel.", "The gradient at Ni is less sure than the known error says. In our repeats of gradients over 0.3 × 10²¹ V/m² that passed our other checks, our DFT code's and VASP's sizes differed by over a quarter at 17 of 48 sites of Ni, against 4% of the sites of most other elements.", "At Sc1, Sc2 and Ni, a coarser mesh of k-points may change the gradient by up to a quarter, or by 0.04 × 10²¹ V/m² where it is small.", "Where the asymmetry is near 1, Vzz's sign and axis say little.", "The remaining notes are on the crystal's structure and ground state.", "Another structure of this formula, one from the Materials Project in space group Fm-3m, lies 40 meV per atom below the crystal."]}, "run_times": {"this_property": ["Our DFT code, r²SCAN single point with electric field gradients (4 atoms, 14,592 k-points): 88 s on 16 vCPUs (Intel Xeon).", "Our DFT code, r²SCAN single point with electric field gradients on a coarser k-mesh as a check (4 atoms, 5,832 k-points): 3.0 min on 4 vCPUs (Intel Xeon).", "Our DFT code, r²SCAN single point (4 atoms, 2,940 k-points): 64 s on 4 vCPUs (Intel Xeon).", "Together these used 40 vCPU-minutes."]}}